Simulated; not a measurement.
{"material": "amorphous Si₈₃P₁₇ oxide", "nominal_atomic_percent": {"O": 67.59, "P": 5.51, "Si": 26.9}, "how_its_cells_were_made": "The learned potential PET-MAD-S 1.6 cooled 6 melts of about 101 atoms (starting temperature 4400 to 4500 K) at 98 to 99 K/ps, with its pressure corrected to DFT's, to 45% of their starting temperature, and then to 300 K in a few ps. VASP, in r²SCAN+rVV10 without spin, then relaxed each glass's atoms and volume at 0 K. Springs kept the hot anions from pairing. So fast a quench leaves more disorder than a real glass has, and the composition may really crystallise or unmix.", "cell": "Number 2 of 6. One cell's values scatter about the glass's.", "atoms_in_the_cell": {"O": 69, "P": 6, "Si": 27}, "structure": {"method": "A learned potential's quench, last relaxed in r²SCAN+rVV10 by our DFT code.", "cubic_cell_side_angstrom": 11.37, "positions_angstrom": {"O": [[2.08, 1.94, 5.37], [5.59, 3.35, 3.2], [11.33, 5.52, 4.92], [10.72, 1.7, 1.15], [4.11, 9.74, 0.76], [7.18, 4.37, 8.65], [7.32, 10.9, 8.26], [1.92, 8.64, 10.24], [10.2, 5.39, 7.33], [3.23, 5.03, 1.14], [4.29, 2.56, 0.81], [11.17, 0.61, 5.82], [10.39, 3.49, 3.59], [0.15, 9.14, 6.42], [2.22, 2.51, 8.09], [2.48, 4.41, 6.4], [0.97, 5.13, 2.55], [5.54, 8.49, 7.49], [0.13, 2.98, 6.72], [0.4, 7.13, 8.23], [5.45, 10.94, 2.56], [8.97, 0.61, 6.97], [4.13, 6.6, 6.16], [2.85, 3.76, 10.29], [0.86, 4.7, 8.75], [9.69, 7.4, 5.51], [8.73, 0.31, 0.34], [0.9, 0.06, 3.63], [9.88, 10.14, 8.94], [2.54, 9.03, 7.76], [3.23, 4.53, 3.64], [11.12, 11.35, 10.84], [8.87, 9.46, 6.59], [2.15, 10.78, 5.87], [3.4, 9.57, 3.13], [1.14, 10.69, 8.83], [8.77, 3.63, 10.54], [10.17, 9.72, 4.24], [5.41, 5.9, 3.42], [10.57, 10.66, 1.78], [5.41, 8.38, 2.36], [6.11, 7.92, 4.89], [0.54, 2.59, 10.26], [2.74, 7.04, 2.85], [8.02, 1.84, 8.85], [7.85, 8.49, 8.83], [2.25, 8.3, 5.13], [4.63, 4.86, 8.06], [6.5, 1.51, 6.84], [6.03, 6.69, 9.39], [9.86, 5.88, 2.74], [7.58, 4.44, 2.09], [10.81, 4.27, 0.53], [10.82, 1.22, 8.38], [8.78, 4.95, 5.1], [6.79, 2.07, 1.53], [7.92, 2.65, 3.74], [5.38, 0.39, 11.07], [9.31, 2.62, 5.97], [6.59, 6.21, 6.89], [7.57, 7.05, 2.68], [6.24, 2.81, 10.51], [10.23, 5.76, 9.74], [8.73, 5.97, 0.43], [3.46, 10.54, 9.62], [4.96, 4.23, 5.55], [1.71, 2.9, 1.16], [0.87, 8.91, 2.9], [5.67, 9.24, 10.1]], "P": [[4.66, 9.77, 2.23], [10.15, 0.3, 0.66], [11.18, 5.84, 8.49], [6.99, 3.12, 2.62], [7.6, 0.94, 7.6], [2.22, 9.61, 9.2]], "Si": [[6.13, 7.34, 3.37], [5.64, 1.86, 0.29], [7.53, 3.15, 9.62], [11.02, 11.23, 9.2], [1.26, 0.55, 5.16], [0.25, 2.85, 0.45], [4.79, 4.54, 3.99], [3.05, 3.55, 0.5], [6.26, 8.26, 8.97], [4.67, 10.33, 10.71], [1.72, 2.97, 6.59], [2.29, 8.43, 3.51], [8.44, 5.89, 2.01], [9.99, 5.86, 5.78], [8.54, 9.78, 8.13], [11.03, 4.99, 3.42], [9.64, 4.91, 10.98], [10.09, 8.96, 5.68], [1.75, 9.28, 6.33], [11.3, 10.21, 3.17], [10.39, 1.65, 6.81], [1.62, 3.36, 9.32], [9.13, 3.4, 4.64], [2.53, 5.48, 2.54], [6.11, 5.5, 8.29], [5.58, 7.37, 6.32], [3.96, 5.02, 6.59]]}}, "density": {"method": "The volume that VASP's r²SCAN+rVV10 gave after the learned potential's quench.", "known_error": "It was 4% from the measured density (root mean square) in 45 oxide glasses and dense films.", "g_per_cm3": 2.31}, "thermal_conductivity": {"method": "Calculated by the harmonic theory of Allen and Feldman, in r²SCAN+rVV10 without spin, by our plane-wave PAW DFT code. That relaxed the cell's atoms again at its volume, to 0.003 eV/Å, and found its force constants by perturbation theory, at 500 eV and Γ. They were interpolated to 4×4×4 wavevectors, with the long-ranged forces of the Born charges. A mode's diffusivity sums its couplings to the others by the heat flux, and we gave that sum's delta function a Gaussian's standard deviation of 1.5 meV, which is four spacings of the lower half of the modes. The modes have Bose–Einstein statistics, and the structure is frozen at every temperature. Anharmonicity, the long free paths of sound waves, any electrons' heat and a film's interfaces are left out.", "known_error": "It usually reads low, and it failed its check on films. For about 55 bulk oxide glasses at room temperature, it gave a median 0.8 of the measured value, and 0.65 to 1.1 for eight in ten. About a quarter of those were measured as diffusivities, which we multiplied by our own heat capacities. For 19 oxide and nitride films the median was 0.8 too, but that range was 0.5 to 1.6, and it predicted the changes between one laboratory's films no better than assuming none. In–Zn and In–Ga–Zn oxides read 0.45 to 0.75, and no oxide of Hf or Zr could be checked. Other temperatures are nearly unchecked, and the cold values can be much lower still, as Si₃N₄'s was at 100 K.", "at_300_k_w_per_m_k": 0.817, "along_x_y_and_z_at_300_k_w_per_m_k": [0.78, 0.756, 0.915], "by_temperature_w_per_m_k": {"100 K": 0.399, "150 K": 0.556, "200 K": 0.669, "250 K": 0.752, "300 K": 0.817, "400 K": 0.908, "500 K": 0.967, "600 K": 1.01}}, "dielectric_response": {"method": "Perturbation theory in r²SCAN+rVV10 by our DFT code, on a shifted 2×2×2 mesh, with the ions' part from the harmonic modes at Γ. One soft mode can dominate that part in a cell.", "known_error": "These weren't themselves checked against measurements. In 356 oxide cells both constants were a median 2% above those of a method in VASP, whose static constant erred by about 25% against measured oxides. That one was 1.6 to 1.8 times too high for five of nine films with much La or Zr, and only 0.4 to 0.6 of the four highest measured constants, those of Nb₂O₅, SrTa₂O₆, LaLuO₃ and a bismuth borate.", "electronic_dielectric_constant": 2.19, "static_dielectric_constant": 4.05, "mean_born_charges_e": {"O": -1.57, "P": 3.47, "Si": 3.23}}, "run_times": ["r²SCAN+rVV10 relaxation, perturbation theory with a field and Allen–Feldman sums in our DFT code (102 atoms): 457 s on 16 vCPUs (AMD EPYC)."]}